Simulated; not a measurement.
{"formula": "BaSrAuGe2Si", "space_group": "Fmmm", "property": "electric field gradients and quadrupole couplings", "method": {"name": "r²SCAN", "program": "dft", "known_error": "These runs use's own PAW data, which differ from the ground state's."}, "notes": ["The gradients are for atoms at rest. Vzz is the tensor's principal value of largest size. A coupling is the size of eQVzz/h, for the isotope's tabulated quadrupole moment Q (Stone, IAEA, INDC(NDS)-0833, 2021).", "Spin–orbit coupling is left out, which can move the gradients at and beside Au. In our tests it moved some heavy elements' by next to nothing, and Bi's in Bi₂Se₃ by over half."], "caution": "Some of these results are doubtful; see the notes after them.", "structure": {"cell": {"a": 8.629, "b": 9.68, "c": 14.914}, "sites": [["Ba", "8h", 0, 0.2498, 0], ["Sr", "8f", 0.25, 0.25, 0.25], ["Au", "8i", 0, 0, 0.1744], ["Ge", "16n", 0.2454, 0, 0.415], ["Si", "8i", 0, 0, 0.3352]], "relaxed_in": "r²SCAN", "starting_structure": "a calculated one from the Open Quantum Materials Database"}, "values": {"sites": {"Ba": {"Vzz_1e21_V_per_m2": 2.12, "asymmetry": 0.68, "isotope": "137Ba", "quadrupole_coupling_size_MHz": 12.1, "highest_NQR_line_MHz": 6.48}, "Sr": {"Vzz_1e21_V_per_m2": -1.56, "asymmetry": 0.65, "isotope": "87Sr", "quadrupole_coupling_size_MHz": 11.5, "highest_NQR_line_MHz": 1.85}, "Au": {"Vzz_1e21_V_per_m2": 33.3, "asymmetry": 0.31, "Vzz_axis": "along b", "isotope": "197Au", "quadrupole_coupling_size_MHz": 440, "highest_NQR_line_MHz": 223}, "Ge": {"Vzz_1e21_V_per_m2": 6.7, "asymmetry": 0.7, "isotope": "73Ge", "quadrupole_coupling_size_MHz": 31.7, "highest_NQR_line_MHz": 5.08}, "Si": {"Vzz_1e21_V_per_m2": 2.18, "asymmetry": 0.1}}}, "ground_state": {"method": "r²SCAN", "program": "dft", "energy_above_hull_meV_per_atom": 8, "magnetic_order": "none"}, "notes_on_the_results": {"notes": ["By Löwdin's projections in the DFT code, Au's d orbitals hold 9.60 electrons, and dxy + dx²−y² − (dxz + dyz)/2 − dz² is −0.06, with z along the axis of Vzz. These counts move charge from anions to cations, so they compare only between sites with like neighbours, and to about 0.03 electron. A positive imbalance makes Vzz more positive, but uneven p orbitals, which aren't counted, often outweigh it.", "The gradient at Au is less sure than the known error says. Those of linear gold(I) were 11 to 38% too small, and those of square-planar gold(III) up to 1.9 mm/s off, most of all where the measured one is near zero.", "At Ba, Sr, Ge and Si, a coarser mesh of k-points may change the gradient by up to a quarter, or by 0.04 × 10²¹ V/m² where it is small."]}, "run_times": {"this_property": ["r²SCAN single point with electric field gradients (12 atoms, 600 k-points): 88 s on 4 vCPUs (Intel Xeon).", "r²SCAN single point with electric field gradients on a coarser k-mesh as a check (12 atoms, 288 k-points): 30 s on 4 vCPUs (Intel Xeon).", "r²SCAN single point (12 atoms, 288 k-points): 18 s on 16 vCPUs (AMD EPYC).", "Together these used 13 vCPU-minutes."]}}